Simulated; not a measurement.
{"formula": "Sr3CaAu4", "space_group": "Im-3m", "property": "plasma frequency and Fermi velocity", "method": {"name": "r²SCAN", "program": "The DFT code and BoltzTraP2 26.3.1", "known_error": "In our tests on 28 metals, its plasma frequencies missed the measured ones by 13% in the median and were mostly too high, most of all in the magnets Fe and FeSn, at 1.7 and 2.6 times the measured."}, "notes": ["BoltzTraP2 interpolated the bands from 624 irreducible k-points. The sums over the Fermi surface are at 300 K, without spin–orbit coupling. The plasma frequency is Drude's, unscreened. All electrons are taken to have one mean free path λ, which isn't calculated. Correlations that make electrons heavier are left out."], "values": {"plasma_frequency_eV": 5.82, "rms_fermi_velocity_1e5_m_per_s": 7.14, "resistivity_times_mean_free_path_1e-16_ohm_m2": 11.0}, "structure": {"cell": {"a": 7.521}, "sites": [["Sr", "6b", 0, 0.5, 0.5], ["Ca", "2a", 0, 0, 0], ["Au", "8c", 0.25, 0.25, 0.25]], "relaxed_in": "r²SCAN", "starting_structure": "a calculated one from the Alexandria database"}, "ground_state": {"method": "r²SCAN", "program": "dft", "energy_above_hull_meV_per_atom": 66, "magnetic_order": "none"}, "notes_on_the_results": {"notes": ["On their own k-mesh, these sums have 0.67 states per eV and atom at the Fermi level."]}, "run_times": {"this_property": ["r²SCAN single point with band energies, 3 runs (8 atoms, 6×6×6 k-mesh): from 9 s (bands at 20 k-points) to 19 s (bands at 104 k-points) on 4 vCPUs (AMD EPYC), summing to 41 s.", "r²SCAN single point with band energies, 6 runs (8 atoms, 6×6×6 k-mesh): from 9 s (bands at 256 k-points) to 21 s (bands at 320 k-points) on 16 vCPUs (AMD EPYC), summing to 98 s.", "BoltzTraP2, band interpolation and Boltzmann transport, 5 runs (8 atoms, 6 bands): from 10 s (104 irreducible k-points) to 23 s (624 irreducible k-points) on 4 vCPUs (AMD EPYC), summing to 80 s.", "Together these used 34 vCPU-minutes."]}}